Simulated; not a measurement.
{"formula": "Ca3SeS2", "space_group": "P-3m1", "property": "Seebeck coefficient against doping and temperature", "of": {"carriers": "holes"}, "method": {"name": "Boltzmann equation at a constant relaxation time, on r²SCAN's bands with spin–orbit coupling", "program": "The DFT code and BoltzTraP2 26.3.1", "known_error": "In our only tests with gaps over 1 eV in r²SCAN, on three oxides and TiCoSb, whose gaps reach 2.2 eV, it fell short of all 14 measured coefficients, typically by a third. Our checks add no k-points between the lines that a note describes, so a value can occasionally be off by several times what they show, above all where many bands cross near an edge, as in a supercell."}, "notes": ["Each mass is that of one parabolic band with as many holes and the same conductivity or Seebeck coefficient.", "The values without an axis are for grains of all orientations side by side.", "While one sign of carrier conducts, the coefficient depends on how the relaxation time changes with energy, and not on its length. The second set of values has scattering in proportion to the density of states, which in doped crystals missed measurements by more, nearly always falling short, and sometimes had the wrong sign.", "Doping only moves the Fermi level in the static crystal's bands, which is crude at 10²¹ per cm³. Phonon drag and polarons are left out, and whether the crystal can be so doped or so heated isn't calculated.", "The remaining notes are on the crystal's structure and ground state.", "The gap in r²SCAN is typically 20 to 30% too narrow, by our tests."], "structure": {"cell": {"a": 4.083, "c": 10.008}, "sites": [["Ca", "1a", 0, 0, 0], ["Ca", "2d", "1/3", "2/3", 0.3255], ["Se", "1b", 0, 0, 0.5], ["S", "2d", "1/3", "2/3", 0.8372]], "relaxed_in": "r²SCAN", "starting_structure": "a calculated one from the Open Quantum Materials Database"}, "values": {"net_doping_per_cm3": [1e+18, 1e+19, 1e+20, 1e+21], "seebeck_coefficient_microvolt_per_K": {"300 K": [455, 265, 121, 40], "600 K": [584, 389, 210, 82], "900 K": [659, 461, 272, 119]}, "seebeck_coefficient_with_scattering_by_density_of_states_microvolt_per_K": {"300 K": [379, 189, 48, 13], "600 K": [489, 294, 121, 33], "900 K": [561, 364, 180, 55]}, "seebeck_coefficient_by_axis_microvolt_per_K": {"a": {"300 K": [454, 264, 123, 42], "600 K": [588, 392, 215, 85], "900 K": [664, 466, 277, 122]}, "c": {"300 K": [459, 268, 114, 22], "600 K": [566, 370, 185, 56], "900 K": [628, 430, 239, 92]}}, "conductivity_over_relaxation_time_1e18_per_ohm_m_s": {"300 K": [0.035, 0.34, 2.8, 19], "600 K": [0.027, 0.27, 2.5, 18], "900 K": [0.023, 0.23, 2.2, 18]}, "conductivity_over_relaxation_time_by_axis_1e18_per_ohm_m_s": {"a": {"300 K": [0.044, 0.42, 3.5, 25], "600 K": [0.034, 0.34, 3.1, 25], "900 K": [0.029, 0.29, 2.8, 24]}, "c": {"300 K": [0.018, 0.18, 1.5, 6.2], "600 K": [0.013, 0.13, 1.2, 5.9], "900 K": [0.0099, 0.098, 0.91, 5.6]}}, "fermi_level_below_the_valence_band_top_eV": {"300 K": [-0.07, -0.01, 0.08, 0.28], "600 K": [-0.21, -0.09, 0.04, 0.27], "900 K": [-0.39, -0.21, -0.02, 0.24]}, "conductivity_mass_in_electron_masses": {"300 K": [0.8, 0.83, 1.0, 1.5], "600 K": [1.0, 1.1, 1.1, 1.5], "900 K": [1.2, 1.2, 1.3, 1.6]}, "seebeck_mass_in_electron_masses": {"300 K": [0.74, 0.77, 0.99, 1.3], "600 K": [1.0, 1.0, 1.1, 1.4], "900 K": [1.2, 1.2, 1.3, 1.5]}, "highest_power_factor_over_relaxation_time_1e10_W_per_m_K2_s": {"300 K": 4.6, "600 K": 13, "900 K": 25}, "doping_at_that_power_factor_per_cm3": {"300 K": 3e+20, "600 K": 4e+20, "900 K": 9e+20}, "seebeck_coefficient_at_that_power_factor_microvolt_per_K": {"300 K": 86, "600 K": 126, "900 K": 125}, "with_a_coefficient_of_at_least_100_microvolt_per_K": {"highest_power_factor_over_relaxation_time_1e10_W_per_m_K2_s": {"300 K": 4.5}, "doping_at_that_power_factor_per_cm3": {"300 K": 2e+20}, "seebeck_coefficient_at_that_power_factor_microvolt_per_K": {"300 K": 101}}, "gap_of_these_bands_eV": 2.47}, "ground_state": {"method": "r²SCAN", "program": "dft", "energy_above_hull_meV_per_atom": 7, "magnetic_order": "none"}, "notes_on_the_results": {"notes": ["The bands have a gap of 2.47 eV, against a gap of 2.56 eV without spin–orbit coupling.", "Within 0.3 eV of their top, the valence bands have maxima at Γ (one valley) and at Γ (one valley, 0.11 eV lower).", "The sums count the calculated bands' states within 1.2 eV of the band edges, with BoltzTraP2's limit on the Fermi function's argument (fd._FD_XMAX) set to 60. For the second set, our script finds the mean squared velocity at each energy in bins of 0.005 meV, on up to eight randomly shifted k-meshes.", "BoltzTraP2 interpolated the bands from 459 k-points that symmetry leaves distinct, and misses further points near the edges by about 1 meV. The crystal's lattice planes lie up to 10.0 Å apart, so each k-point near a band edge was put on a line of 12 across the zone, at right angles to those planes. As a check, the sums were repeated with lines of half as many, and with a Fourier series that is smoother from one line to the next, each time with other random shifts. That changes the given tables of Seebeck coefficients and conductivities by 1% or less, with a coefficient's size taken as at least 86 μV/K and at most 500.", "The highest power factor is sought among the dopings of 10¹⁷ to 10²¹ per cm³ that give the coefficient the carriers' own sign, and leave the Fermi level within 0.5 eV of the gap. At 300 K its coefficient is under 100 μV/K in size, so the carriers' own conduction of heat would leave a poor thermoelectric."]}, "run_times": {"this_property": ["r²SCAN+SOC single point with band energies (6 atoms, 72 k-points, bands at 31 k-points): 18 s on 4 vCPUs (AMD EPYC).", "r²SCAN+SOC single point with band energies, 2 runs (6 atoms, 72 k-points): 14 s (bands at 110 k-points) and 15 s (bands at 88 k-points) on 16 vCPUs (AMD EPYC).", "r²SCAN+SOC single point with band energies, 2 runs (6 atoms, 72 k-points, bands at 138 k-points): 41 to 80 s each on 4 vCPUs (Intel Xeon).", "BoltzTraP2, band interpolation and Boltzmann transport, 3 runs (6 atoms, 7 bands): from 15 s (360 irreducible k-points) to 18 s (459 irreducible k-points) on 4 vCPUs (AMD EPYC), summing to 49 s.", "BoltzTraP2, band interpolation and search for valleys (6 atoms, 7 bands, 189 irreducible k-points): 2 s on 4 vCPUs (Intel Xeon).", "Together these used 20 vCPU-minutes."]}}